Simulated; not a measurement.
{"formula": "Tl2SeBr6", "space_group": "P2_1/c", "property": "electric field gradients and quadrupole couplings", "method": {"name": "r²SCAN+rVV10", "program": "dft", "known_error": "In our tests on 74 crystals, 83 quadrupole couplings of various elements lay typically 10% from the measured ones, and within 25% four times in five, though small ones can be far off."}, "notes": ["The gradients are for atoms at rest. Vzz is the tensor's principal value of largest size. A coupling is the size of eQVzz/h, for the isotope's tabulated quadrupole moment Q (Stone, IAEA, INDC(NDS)-0833, 2021). A site's number counts its element's sites in the structure's order.", "Spin–orbit coupling is left out, which can move the gradients at and beside Tl. In our tests it moved some heavy elements' by next to nothing, and Bi's in Bi₂Se₃ by over half.", "We haven't compared a gradient at Tl with measurement, so the known error doesn't cover it.", "The remaining notes are on the crystal's structure and ground state.", "Without spin–orbit coupling, the gap in r²SCAN+rVV10 of a halide of Tl or Pb is typically about 10% too narrow."], "values": {"sites": {"Tl": {"Vzz_1e21_V_per_m2": 4.25, "asymmetry": 0.34}, "Se": {"Vzz_1e21_V_per_m2": 0.49, "asymmetry": 0.28}, "Br1": {"Vzz_1e21_V_per_m2": 43.9, "asymmetry": 0.02, "Vzz_axis": "towards a neighbouring Se", "isotope": "79Br", "quadrupole_coupling_size_MHz": 328, "highest_NQR_line_MHz": 164}, "Br2": {"Vzz_1e21_V_per_m2": 44.5, "asymmetry": 0.05, "Vzz_axis": "towards a neighbouring Se", "isotope": "79Br", "quadrupole_coupling_size_MHz": 332, "highest_NQR_line_MHz": 166}, "Br3": {"Vzz_1e21_V_per_m2": 44.4, "asymmetry": 0.05, "Vzz_axis": "towards a neighbouring Se", "isotope": "79Br", "quadrupole_coupling_size_MHz": 331, "highest_NQR_line_MHz": 166}}}, "structure": {"cell": {"a": 7.214, "b": 7.231, "c": 12.693, "beta": 124.29}, "sites": [["Tl", "4e", 0.2602, 0.0287, 0.7508], ["Se", "2a", 0, 0, 0], ["Br", "4e", 0.2135, -0.0044, 0.2453], ["Br", "4e", 0.2313, 0.719, 0.0124], ["Br", "4e", 0.2974, 0.2193, 0.017]], "relaxed_in": "r²SCAN+rVV10", "starting_structure": "a calculated one from the Open Quantum Materials Database"}, "ground_state": {"method": "r²SCAN+rVV10", "program": "dft", "energy_above_hull_meV_per_atom": 0, "magnetic_order": "none"}, "notes_on_the_results": {"notes": ["By Löwdin's projections, Br1's p orbital along the axis of Vzz holds 1.49 electrons, and the two across it 1.88 each on average; Br2's p orbital along the axis of Vzz holds 1.49 electrons, and the two across it 1.88 each on average; Br3's p orbital along the axis of Vzz holds 1.49 electrons, and the two across it 1.88 each on average. These counts move charge from anions to cations, so they compare only between sites with like neighbours, and to about 0.03 electron. In our tests such counts followed large changes of a gradient, but not always those of about 10%."]}, "run_times": {"this_property": ["r²SCAN+rVV10 single point with electric field gradients (18 atoms, 72 k-points): 11 s on 16 vCPUs (Intel Xeon).", "r²SCAN+rVV10 single point (18 atoms, 72 k-points): 27 s on 16 vCPUs (Intel Xeon).", "Together these used 10 vCPU-minutes."]}}